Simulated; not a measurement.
{"formula": "BaPb3Te4", "space_group": "Cmmm", "property": "effective masses", "method": {"name": "r²SCAN+rVV10 without spin–orbit coupling or phonons, as the bare bands' conductivity masses, averaged over each edge's carriers at 300 K", "program": "The DFT code and BoltzTraP2 26.3.1", "known_error": "In our tests on two lead chalcogenides, of whose gaps spin–orbit coupling takes much, masses without it were about four times the measured ones or more."}, "notes": ["A carrier's mass is the harmonic mean over directions.", "The distance to the next band is the least at one k-point, among the states within 0.1 eV of the edge.", "Coordinates of k are in the reciprocal axes of the conventional cell.", "The remaining notes are on the crystal's structure and ground state.", "The ground state's two gaps alone don't show whether spin–orbit coupling has inverted the bands.", "Without spin–orbit coupling, the gap in r²SCAN+rVV10 of a compound of Pb, Bi or Po can be far wider than the real one, as it is in PbTe and Bi₂Te₃.", "With spin–orbit coupling a gap in r²SCAN+rVV10 is usually too narrow, unless the bands are inverted, so it needn't be nearer the real one than the gap without."], "caution": "Some of these results are doubtful; see the notes after them.", "structure": {"cell": {"a": 9.391, "b": 13.263, "c": 4.683}, "sites": [["Ba", "2a", 0, 0, 0], ["Pb", "2b", 0.5, 0, 0], ["Pb", "4f", 0.25, 0.25, 0.5], ["Te", "4h", 0.2627, 0, 0.5], ["Te", "4i", 0, 0.2566, 0]], "relaxed_in": "r²SCAN+rVV10", "starting_structure": "a calculated one, made by putting other elements into a structure from the Materials Project or the Crystallography Open Database and relaxing it with the learned potential PET-OMat"}, "values": {"electron_mass_mₑ": 0.18, "electron_masses_by_direction_mₑ": {"along a": 0.13, "along c": 0.15, "along b": 0.57}, "electron_density_of_states_mass_mₑ": 0.31, "effective_density_of_conduction_states_at_300_K_per_cm3": 4.3e+18, "conduction_bottom_at": "zone-boundary point k = (0, 1, 0.5)", "distance_to_the_next_conduction_band_eV": 0.06, "hole_mass_mₑ": 0.53, "hole_masses_by_direction_mₑ": {"along c": 0.45, "along b": 0.56, "along a": 0.59}, "hole_density_of_states_mass_mₑ": 1.3, "effective_density_of_valence_states_at_300_K_per_cm3": 3.8e+19, "valence_top_at": "zone-boundary point k = (0.5, 0.5, 0)", "distance_to_the_next_valence_band_eV": 0.04}, "ground_state": {"method": "r²SCAN+rVV10", "program": "dft", "energy_above_hull_meV_per_atom": 29, "magnetic_order": "none"}, "notes_on_the_results": {"notes": ["Spin–orbit coupling, which is left out, takes much of HSE06's gap, so the real masses may be far from these, and even several times lighter.", "HSE06 puts the conduction bottom at Γ, so the electrons' masses may differ from these.", "HSE06 puts the valence top at Γ, so the holes' masses may differ from these."]}, "run_times": {"this_property": ["r²SCAN+rVV10 single point with band energies, 3 runs (8 atoms, 32 k-points): from 19 s (bands at 45 k-points) to 35 s (bands at 247 k-points) on 4 vCPUs (Intel Xeon), summing to 89 s.", "r²SCAN+rVV10 single point with band energies, 3 runs (8 atoms, 32 k-points): from 14 s to 15 s (both of those: bands at 320 k-points) on 16 vCPUs, summing to 44 s.", "BoltzTraP2, band interpolation and Boltzmann transport (8 atoms, 6 bands, 755 irreducible k-points): 43 s on 4 vCPUs (AMD EPYC).", "Together these used 21 vCPU-minutes."]}}